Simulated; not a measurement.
{"formula": "PdGe", "space_group": "Pnma", "property": "dilute substitutional solute", "of": {"solute": "Ga"}, "method": {"name": "r²SCAN supercell, relaxed in a fixed cell and corrected for its strain", "program": "dft", "known_error": "In pure non-magnetic metals, plain r²SCAN missed 22 measured heats of solution by 0.13 eV on average and up to 0.5, 32 changes of volume by 0.6 Å³ and up to 3.8, with transition metals' the worst, and 18 bindings with a vacancy by 0.07 eV and up to 0.2, and all three heats at saturation were 0.3 to 0.7 eV too high; no compound was checked."}, "notes": ["One atom of Ga took the place of one of Ge or Pd in a supercell of 64 atoms that repeats every 11.1 Å, and the atoms were relaxed in the fixed cell. Each of two unlike sites was calculated."], "structure": {"cell": {"a": 5.764, "b": 3.572, "c": 6.27}, "sites": [["Pd", "4c", 0.0032, 0.25, 0.191], ["Ge", "4c", 0.1853, 0.25, 0.5786]], "relaxed_in": "r²SCAN", "starting_structure": "a measured one from the Crystallography Open Database"}, "values": {"replaces": "Ge", "heat_of_solution_from_its_element_eV": -0.65, "chemical_potential_of_the_replaced_atom_for_that_heat_from_its_element_eV": -0.11, "heat_of_solution_at_saturation_eV": -0.07, "change_of_volume_Å3_per_solute_atom": -1.4}, "ground_state": {"method": "r²SCAN", "program": "dft", "energy_above_hull_meV_per_atom": 0, "magnetic_order": "none"}, "notes_on_the_results": {"notes": ["Its heat of solution on Ge is −0.65 eV, counted from α-Ga (space group Cmce), so dissolving it gives off heat. That is for the growth of the host that favours the solute most, with a chemical potential, counted from the element at 0 K, of −0.11 eV for Ge, in equilibrium with solid Pd₂Ge from the Materials Project. The heat would be 1.11 eV on Pd, in the growth that favours each. So those differences needn't be site preferences. The Ga prefers the site of Ge to that of Pd by 1.87 eV where the host is grown poorest in Ge, and the site of Ge to that of Pd by 1.66 eV where it is poorest in Pd. At saturation the heat on Ge is −0.07 eV, with chemical potentials, counted from the elements at 0 K, of −0.48 eV for Ga and 0.00 eV for Ge, in equilibrium with solid PdGa from the Materials Project. With little or no cost even then, it may dissolve far beyond the dilute limit, or form a compound that isn't listed.", "With the Ga on Ge, relaxing moves the nearest atoms: 6 Pd by 0.01 Å outwards on average; 2 Ge by 0.03 Å inwards. The Ga stays on the site, and as nearest neighbours has 6 Pd at 2.51 to 2.67 Å and 2 Ge at 2.93 Å. By the cell's stress and the host's bulk modulus, each atom of Ga would shrink the crystal by 1.4 Å³, or 9% of a mean atom's volume. This state has no moments, and no run started with one on the solute.", "On Pd the Ga would change the volume by +5.6 Å³, and has 6 Ge at 2.57 to 2.73 Å and 4 Pd at 2.85 to 3.04 Å.", "No site between the atoms was calculated. Each cell was relaxed again after the Ga had been pushed 0.3 Å off its place, so that no symmetry could hold it. That gained no more than 0.02 eV. A lower form may still have been missed. Zero-point motion and the entropy of vibrations are left out."]}, "run_times": {"this_property": ["Choice of a supercell: 2 s on 16 vCPUs (Intel Xeon).", "r²SCAN single point (8 atoms, 1,152 k-points): 13 s on 16 vCPUs (AMD EPYC).", "r²SCAN single point, 6 runs: from 9 s (8 atoms, 1,152 k-points) to 3.7 min (64 atoms, 144 k-points) on 16 vCPUs (AMD EPYC), summing to 11 min.", "r²SCAN relaxation in a fixed cell, 6 runs (64 atoms, 16 k-points): from 46 s (4 steps) to 84 s (5 steps) on 16 vCPUs (AMD EPYC), summing to 6.4 min.", "Together these used 4.6 vCPU-hours.", "Its runs, timed or not, include those on the perfect crystal, but not any shared ones behind its elements' energies and its competing phases."]}}